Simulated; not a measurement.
{"formula": "Ba4PdP", "space_group": "C2/m", "property": "relaxed structure and formation energy", "method": {"name": "r²SCAN+rVV10", "program": "dft", "known_error": "On layered crystals in our tests, it missed measured formation enthalpies by 0.08 eV per atom and volumes by 1.9% on average. Its competing phases and elements may have used any of our builds. Put on one zero, their energies agreed within 0.13 meV per atom in nine of ten, but about one magnetic run in fifty ended in another state."}, "notes": ["A learned potential took the relaxation's first steps, and DFT finished it. No distortion of lower symmetry was looked for, except any that an order of spins or orbitals brings, so the crystal may be unstable against one.", "The hull is built from a list of measured and predicted phases of these elements, in the same method. Most of those were relaxed by a learned potential and then loosely by DFT, which in a few left the potential's cell as it was.", "In our tests the cohesive energies of 22 transition metals missed by 0.4 eV per atom on average, and a compound carries its elements' errors in proportion.", "The states at the Fermi level are averaged over about 0.1 eV.", "A label such as Ba1 counts that element's sites, in the structure's order.", "The formation energy is relative to bcc Ba, fcc Pd (ferromagnetic in r²SCAN+rVV10, unlike the real metal; the moments lower that metal by about 10 meV per Pd atom) and black P (measured enthalpies usually start from red P or else from white P, which lies higher).", "Our list of phases has no other structure of this formula, so none was compared."], "caution": "Some of these results are doubtful; see the notes after them.", "structure": {"cell": {"a": 17.254, "b": 4.586, "c": 8.042, "beta": 115.85}, "sites": [["Ba", "4i", 0.109, 0, 0.7726], ["Ba", "4i", 0.3879, 0, 0.7204], ["Pd", "2a", 0, 0, 0], ["P", "2d", 0, 0.5, 0.5]], "relaxed_in": "r²SCAN+rVV10", "before_relaxation": {"source": "a calculated one from the Alexandria database", "space_group": "C2/m", "cell": {"a": 17.603, "b": 4.639, "c": 8.183, "beta": 117.24}, "sites": [["Ba", "4i", 0.1084, 0, 0.7752], ["Ba", "4i", 0.3887, 0, 0.7145], ["Pd", "2a", 0, 0, 0], ["P", "2d", 0, 0.5, 0.5]]}}, "values": {"formation_energy_eV_per_atom": -0.682, "energy_above_hull_meV_per_atom": 57, "cohesive_energy_eV_per_atom": 3.5, "band_gap_eV": 0.0, "states_at_fermi_level_per_eV_per_atom": 0.55, "unenhanced_sommerfeld_coefficient_mJ_per_K2_per_mol_of_atoms": 1.3, "density_g_per_cm3": 3.98, "volume_Å3_per_atom": 47.72, "magnetic_order": "ferromagnetic", "kind_of_order_is_decided_in_this_method": false, "net_moment_μB_per_formula_unit": 0.63, "dimensions_of_bonding": 2, "is_polar": false, "nearest_neighbours_Å": {"Ba–P": 3.14, "Ba–Pd": 3.14}, "neighbours": {"Ba1": "1 Pd at 3.14 Å and 2 P at 3.16 Å", "Ba2": "1 P at 3.14 Å and 2 Pd at 3.20 Å", "Pd": "6 Ba (2 at 3.14 and 4 at 3.20 Å) [octahedron, angles 86 to 94°]", "P": "6 Ba (2 at 3.14 and 4 at 3.16 Å) [PBa₆ octahedron, angles 86 to 94°]"}, "lowest_mixture_of_other_formulas": [{"formula": "Ba5P3", "space_group": "P6_3/mcm", "share_of_atoms": 0.444, "formation_energy_eV_per_atom": -1.191, "structure_is_by_analogy": true}, {"formula": "Ba2Pd", "space_group": "R3m", "share_of_atoms": 0.375, "formation_energy_eV_per_atom": -0.415, "structure_is_from": "OQMD"}, {"formula": "Ba10Pd3", "space_group": "C2", "share_of_atoms": 0.181, "formation_energy_eV_per_atom": -0.3, "structure_is_from": "our own calculations"}], "energy_above_that_mixture_meV_per_atom": 57}, "notes_on_the_results": {"notes": ["The strongest bonds, judged by their lengths, form layers, and the shortest contact between those is Ba–Ba at 5.01 Å.", "The magnetic order is undecided, since no order with opposed spins was tried. DFT often gives a metal weak moments that the real one lacks, so this one's may not be real."]}, "run_times": {"relaxation_and_ground_state": ["The learned potential PET-MAD, first guess at the structure, which DFT may not use (6 atoms): 8 s on 4 vCPUs (Intel Xeon).", "r²SCAN+rVV10 single point, 2 runs (6 atoms): 13 s (135 k-points, light settings) and 26 s (36 k-points, spin-polarised) on 4 vCPUs (Intel Xeon).", "r²SCAN+rVV10 single point, 2 runs (6 atoms, 135 k-points, spin-polarised, light settings): 11 to 16 s each on 16 vCPUs (Intel Xeon).", "r²SCAN+rVV10 relaxation, 4 runs (6 atoms): from 13 s (135 k-points, 6 steps) to 43 s (384 k-points, spin-polarised, 4 steps) on 16 vCPUs (Intel Xeon), summing to 1.7 min.", "r²SCAN+rVV10 single point with band energies (6 atoms, 384 k-points, bands at 238 k-points, spin-polarised): 52 s on 16 vCPUs (Intel Xeon).", "Together these used 52 vCPU-minutes."]}}